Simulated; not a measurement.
{"formula": "Fr3CoCl5", "space_group": "I4/mcm", "property": "magnetic ordering temperature, exchange couplings and magnons", "method": {"name": "r²SCAN+U+rVV10 (U = 2.3 eV on Co) fit to collinear orders' energies, with a classical Monte Carlo", "program": "The DFT code and UppASD 6.0.2", "known_error": "On oxides and fluorides with a U it was mostly too low, and came within a quarter of the measured ordering temperature for 7 of 9 in our first test but only 1 of 11 in a second, where it gave 0.1 to 2 times the measured one, and it was far too high for a ferromagnetic iodide."}, "notes": ["These values belong to the calculated collinear order, which may well not be the real one, and another order would have others.", "The couplings are from the energies of collinear orders, with the relaxed crystal held. 10 runs were made, in cells of up to 36 atoms. The k-meshes have 8 to 16 points.", "The Curie–Weiss temperature is much rougher than an ordering temperature, and can have the wrong sign where couplings compete.", "With the same couplings, quantum spins S would have mean-field and Curie–Weiss temperatures (S + 1)/S times as large as these classical ones.", "With a U the couplings and magnons may still be too strong. Classical spins order too low, which can hide that in the temperature.", "The values leave out spin–orbit coupling.", "The remaining notes are on the crystal's structure and ground state.", "Nearly all the compounds of Fr from which the hull is built are copies of like elements' compounds, so a missing competing phase is likelier than usual.", "In our tests on five chlorides and bromides, the gap in r²SCAN with a U was up to 1.5 eV too narrow.", "r²SCAN+U+rVV10 can choose the wrong magnetic order, or give one to a crystal that really has none."], "caution": "Some of these results are doubtful; see the notes after them.", "structure": {"cell": {"a": 9.271, "c": 14.604}, "sites": [["Fr", "4a", 0, 0, 0.25], ["Fr", "8h", 0.162, 0.662, 0], ["Co", "4b", 0, 0.5, 0.25], ["Cl", "4c", 0, 0, 0], ["Cl", "16l", 0.1411, 0.6411, 0.3402]], "relaxed_in": "r²SCAN+U+rVV10 (U = 2.3 eV on Co)", "starting_structure": "a guess, made by putting other elements into another crystal's structure, with its cell estimated from like compounds, by learned potentials and a fit to DFT's volumes"}, "values": {"curie_temperature_K": null}, "ground_state": {"method": "r²SCAN+U+rVV10", "program": "dft", "energy_above_hull_meV_per_atom": 0, "magnetic_order": "ferromagnetic", "kind_of_order_is_decided_in_this_method": false}, "notes_on_the_results": {"notes": ["The fit is too poor for any of the figures below to be given as a value. Such a misfit comes from couplings of more than two spins, from orbitals that are filled differently in different orders, or from longer couplings than could be fitted.", "They are fitted to E = −Σ J e·e over pairs of unit vectors, so a positive J favours parallel spins. There are 3 couplings, out to 9.3 Å, which take in those of longer bonds. Of the couplings, 2 are too small to tell from none, and taken as none. The fit misses the energies by 0.02 meV per spin, where those energies span 0.11 meV per spin. The spins are Co 3.0 μB, by the orders' net moments.", "The chief couplings in meV, each with the first atom's number of such neighbours: Co–Co +0.01 (4 at 6.56 Å).", "All of one atom's couplings add up to: Co +0.06 meV.", "In the model this order is stable against every small turn, so no spiral, canting or other order lies lower.", "In a classical Monte Carlo (UppASD) it orders at 0.10 K, against 0.23 K in mean field. In one direction its order has next to no stiffness, since its layers or chains are hardly coupled or since couplings cancel, and a lone layer or chain of such spins never quite orders. So the Monte Carlo's figure is only an estimate: the temperature at which the order spreads across the finite sample that was simulated, or across one of its layers. Whether and where the real crystal orders would depend on its anisotropy and on quantum fluctuations, which are left out. The Curie–Weiss temperature is +0.23 K for these classical spins.", "Magnons, by UppASD's linear spin-wave theory without anisotropy: their band is 0.08 meV wide, and some spins twist almost freely, at least in one direction, so no stiffness is given for the long waves.", "The remaining notes are on the crystal's structure and ground state.", "The magnetic order is undecided, since the lowest states are too close to rank with confidence.", "The gap depends on the order: in r²SCAN+U+rVV10 and on the same k-points, another state, with opposed spins and no net moment, has a gap that is 0.09 eV wider."]}, "run_times": {"this_property": ["r²SCAN+U+rVV10 single point, 2 runs (18 atoms, 16 k-points, spin-polarised): 2.0 to 2.5 min each on 4 vCPUs (Intel Xeon).", "r²SCAN+U+rVV10 single point, 8 runs (36 atoms, spin-polarised): from 52 s to 4.6 min (both of those: 8 k-points) on 16 vCPUs, summing to 13 min.", "UppASD, classical Heisenberg Monte Carlo temperature scan with the model's ground state and spin waves (2 spins and 4 couplings per cell, supercells of some thousands of spins): 21 s on 16 vCPUs (Intel Xeon).", "Together these used 4.0 vCPU-hours."]}}